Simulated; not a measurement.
{"formula": "CaInNbO5", "space_group": "C2/c", "property": "Seebeck coefficient against doping and temperature", "of": {"carriers": "holes"}, "method": {"name": "Boltzmann equation at a constant relaxation time, on r²SCAN's bands with spin–orbit coupling", "program": "The DFT code and BoltzTraP2 26.3.1", "known_error": "In our only tests with gaps over 1 eV in r²SCAN, on three oxides and TiCoSb, whose gaps reach 2.2 eV, it fell short of all 14 measured coefficients, typically by a third."}, "notes": ["BoltzTraP2 interpolated the bands from 218 k-points that symmetry leaves distinct, and misses further points near the edges by about 3 meV.", "Each mass is that of one parabolic band with as many holes and the same conductivity or Seebeck coefficient.", "While one sign of carrier conducts, the coefficient depends on how the relaxation time changes with energy, and not on its length. The second set of values has scattering in proportion to the density of states, which in doped crystals missed measurements by more, nearly always falling short, and sometimes had the wrong sign.", "Doping only moves the Fermi level in the static crystal's bands, which is crude at 10²¹ per cm³. Phonon drag and polarons are left out, and whether the crystal can be so doped or so heated isn't calculated.", "The remaining notes are on the crystal's structure and ground state.", "In a wide-gap oxide of Ti, V, Nb, Ta, Mo or W, the gap in r²SCAN is typically 0 to 15% below the measured edge of absorption, by our tests."], "caution": "Some of these results are doubtful; see the notes after them.", "structure": {"cell": {"a": 7.721, "b": 9.15, "c": 7.783, "beta": 118.81}, "sites": [["Ca", "4e", 0, 0.3047, 0.25], ["In", "4e", 0, 0.663, 0.25], ["Nb", "4a", 0, 0, 0], ["O", "4e", 0, 0.0415, 0.25], ["O", "8f", 0.0144, 0.2178, 0.5366], ["O", "8f", 0.2092, 0.498, 0.8632]], "relaxed_in": "r²SCAN", "starting_structure": "a guess, made by putting other elements into a known structure and scaling its cell"}, "values": {"net_doping_per_cm3": [1e+18, 1e+19, 1e+20, 1e+21], "seebeck_coefficient_microvolt_per_K": {"300 K": [734, 536, 337, 140], "600 K": [780, 582, 383, 181], "900 K": [804, 605, 406, 206]}, "seebeck_coefficient_with_scattering_by_density_of_states_microvolt_per_K": {"300 K": [727, 528, 330, 134], "600 K": [776, 578, 379, 179], "900 K": [807, 609, 410, 212]}, "seebeck_coefficient_by_axis_microvolt_per_K": {"best conducting": {"300 K": [724, 526, 327, 127], "600 K": [763, 564, 366, 164], "900 K": [789, 591, 393, 206]}, "second": {"300 K": [751, 553, 355, 159], "600 K": [802, 603, 404, 201], "900 K": [818, 619, 419, 202]}, "third": {"300 K": [795, 598, 405, 241], "600 K": [869, 671, 472, 265], "900 K": [873, 675, 476, 270]}}, "conductivity_over_relaxation_time_1e18_per_ohm_m_s": {"300 K": [0.0067, 0.067, 0.67, 6.5], "600 K": [0.0061, 0.061, 0.6, 5.8], "900 K": [0.0053, 0.053, 0.53, 5.0]}, "conductivity_over_relaxation_time_by_axis_1e18_per_ohm_m_s": {"best conducting": {"300 K": [0.013, 0.13, 1.3, 12], "600 K": [0.011, 0.11, 1.0, 9.7], "900 K": [0.0085, 0.085, 0.84, 7.9]}, "second": {"300 K": [0.0069, 0.069, 0.7, 7.4], "600 K": [0.0074, 0.074, 0.74, 7.5], "900 K": [0.0071, 0.071, 0.71, 6.8]}, "third": {"300 K": [0.00013, 0.0013, 0.013, 0.15], "600 K": [0.00024, 0.0024, 0.024, 0.28], "900 K": [0.0003, 0.003, 0.031, 0.33]}}, "fermi_level_below_the_valence_band_top_eV": {"300 K": [-0.17, -0.11, -0.05, 0.03], "600 K": [-0.37, -0.25, -0.13, 0.0], "900 K": [-0.59, -0.41, -0.23, -0.04]}, "conductivity_mass_in_electron_masses": {"300 K": [4.2, 4.2, 4.2, 4.3], "600 K": [4.7, 4.7, 4.7, 4.8], "900 K": [5.3, 5.3, 5.3, 5.6]}, "seebeck_mass_in_electron_masses": {"300 K": [6.5, 6.5, 6.4, 5.5], "600 K": [4.6, 4.6, 4.6, 4.1], "900 K": [3.7, 3.7, 3.6, 3.4]}, "highest_power_factor_over_relaxation_time_1e10_W_per_m_K2_s": {"300 K": 13, "600 K": 19, "900 K": 21}, "doping_at_that_power_factor_per_cm3": {"300 K": 7e+20, "600 K": 1e+21, "900 K": 1e+21}, "seebeck_coefficient_at_that_power_factor_microvolt_per_K": {"300 K": 172, "600 K": 185, "900 K": 206}, "gap_of_these_bands_eV": 3.18}, "ground_state": {"method": "r²SCAN", "program": "dft", "energy_above_hull_meV_per_atom": 144, "magnetic_order": "none"}, "notes_on_the_results": {"notes": ["The bands have a gap of 3.18 eV, against a gap of 3.18 eV without spin–orbit coupling.", "Within 0.3 eV of their top, the valence bands have maxima at the zone-boundary point k = (0.5, 0.5, 0) (one valley). Here k is in the reciprocal axes of the conventional cell. Valleys with a barrier of under 15 meV between them count as one.", "The values without an axis are for grains of all orientations side by side. In so low a symmetry the axes are the conductivity's principal ones, which are found anew at each doping and temperature. It can conduct under 5% as well along the third as it does at best, so the coefficient there is of little use.", "The highest power factor is sought among the dopings of 10¹⁷ to 10²¹ per cm³ that give the coefficient the carriers' own sign, and leave the Fermi level within 0.5 eV of the gap. At 900 K it is still rising at one of those limits.", "The remaining notes are on the crystal's structure and ground state.", "The crystal's relaxation moved far from the starting structure."]}, "run_times": {"this_property": ["r²SCAN+SOC single point with band energies, 3 runs (16 atoms, 36 k-points): from 17 s (bands at 14 k-points) to 91 s (bands at 191 k-points) on 16 vCPUs (Intel Xeon), summing to 2.3 min.", "BoltzTraP2, band interpolation and Boltzmann transport (16 atoms, 14 bands, 218 irreducible k-points): 5 s on 4 vCPUs (AMD EPYC).", "BoltzTraP2, band interpolation and search for valleys (16 atoms, 14 bands, 218 irreducible k-points): 3 s on 4 vCPUs (AMD EPYC).", "Together these used 37 vCPU-minutes."]}}